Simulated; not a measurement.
{"formula": "RbVSe2", "space_group": "Fddd", "property": "effective masses", "method": {"name": "r²SCAN+rVV10 without spin–orbit coupling or phonons, as the bare bands' conductivity masses, averaged over each edge's carriers at 300 K", "program": "The DFT code and BoltzTraP2 26.3.1", "known_error": "We have no test on magnets or on bands as narrow as its electrons' and holes', whose masses depend strongly on the functional, and whose real carriers often hop as small polarons."}, "notes": ["A carrier's mass is the harmonic mean over directions.", "The distance to the next band is the least at one k-point, among the states within 0.1 eV of the edge.", "The masses are averaged over magnetic domains.", "The moments are held in their order, which a real crystal may have lost at 300 K. Another order, even of nearly the same energy, can halve or double a heavy mass.", "The remaining notes are on the crystal's structure and ground state.", "Without a U, the gap in r²SCAN+rVV10 of a compound with moments on an open d shell can be several times too narrow.", "r²SCAN+rVV10 can choose the wrong magnetic order, or give one to a crystal that really has none."], "caution": "Some of these results are doubtful; see the notes after them.", "values": {"electron_mass_mₑ": 7.0, "electron_masses_by_direction_mₑ": {"along b": 3.5, "along a": 8.7, "along c": 41}, "electron_density_of_states_mass_mₑ": 8.0, "effective_density_of_conduction_states_at_300_K_per_cm3": 5.7e+20, "distance_to_the_next_conduction_band_of_its_spin_eV": 0.0, "hole_mass_mₑ": 3.9, "hole_masses_by_direction_mₑ": {"along a": 1.6, "along c": 12, "along b": 14}, "hole_density_of_states_mass_mₑ": 5.9, "effective_density_of_valence_states_at_300_K_per_cm3": 3.6e+20, "distance_to_the_next_valence_band_of_its_spin_eV": 0.0}, "structure": {"origin_choice": 2, "cell": {"a": 5.937, "b": 13.489, "c": 24.203}, "sites": [["Rb", "16g", 0.125, 0.125, 0.3023], ["V", "8a", 0.125, 0.125, 0.125], ["V", "8b", 0.125, 0.125, 0.625], ["Se", "32h", 0.1211, 0.2756, 0.429]], "relaxed_in": "r²SCAN+rVV10", "starting_structure": "a calculated one from the Materials Project"}, "ground_state": {"method": "r²SCAN+rVV10", "program": "dft", "energy_above_hull_meV_per_atom": 64, "magnetic_order": "antiferromagnetic"}, "notes_on_the_results": {"notes": ["The gap of these bands, 0.58 eV, is well under HSE06's, 1.87, but HSE06 can overstate the gaps of such compounds, so either may be the nearer.", "The real crystal may be a metal, without these band edges.", "The magnetic cell is twice as large as the crystal's primitive cell. That folds the bands, so the next band can be the same one, brought from another wavevector.", "The remaining notes are on the crystal's structure and ground state.", "In its magnetic order, a distortion strains the crystal by up to 0.3% and shifts atoms by up to 0.09 Å, which is averaged out in the structure that is given."]}, "run_times": {"this_property": ["r²SCAN+rVV10 single point with band energies, 5 runs (32 atoms, 48 k-points, spin-polarised): from 1.7 min (bands at 37 k-points) to 5.6 min (bands at 320 k-points) on 16 vCPUs (AMD EPYC), summing to 21 min.", "BoltzTraP2, band interpolation and Boltzmann transport (32 atoms, 22 bands, 444 irreducible k-points): 6 s on 4 vCPUs (AMD EPYC).", "Together these used 5.6 vCPU-hours."]}}